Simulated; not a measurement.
{"formula": "Rb2KNpO5", "space_group": "Immm", "property": "spin–orbit splittings at the band edges", "method": {"name": "r²SCAN with spin–orbit coupling", "program": "dft", "known_error": "In our tests on 11 semiconductors with no atom heavier than tellurium, r²SCAN's split-off energies were typically 5% under the measured ones (in Carrier and Wei, arXiv:cond-mat/0403409), while its gaps are usually too narrow, and its spin splittings have had only one test against measurement (Sakano et al., arXiv:1205.3005)."}, "notes": ["The bands, and so the gap, were made self-consistent with spin–orbit coupling, with no atom moved.", "The crystal has an inversion, which with time reversal keeps every level twofold, so no band's spins are split.", "Coordinates of k are in the reciprocal axes of the conventional cell.", "The remaining notes are on the crystal's structure and ground state.", "Where empty 5f levels set the gap, that in r²SCAN can be far narrower than a hybrid functional's, and we haven't tested it against measurement.", "With spin–orbit coupling a gap in r²SCAN is usually too narrow, so it needn't be nearer the real one than the gap without."], "values": {"r²SCAN_gap_without_the_coupling_eV": 1.31, "r²SCAN_gap_with_the_coupling_eV": 0.93, "valence_top_at": "near k = (0, 0.33, 1)", "conduction_bottom_at": "zone-boundary point k = (0.5, 0, 0.5)", "valence_spin_splitting_meV": 0, "valence_spin_splitting_coefficient_α_eV_Å": 0, "conduction_spin_splitting_meV": 0, "conduction_spin_splitting_coefficient_α_eV_Å": 0}, "structure": {"cell": {"a": 4.324, "b": 6.222, "c": 13.013}, "sites": [["Rb", "4i", 0, 0, 0.276], ["K", "2b", 0, 0.5, 0.5], ["Np", "2d", 0.5, 0, 0.5], ["O", "2c", 0.5, 0.5, 0], ["O", "8l", 0, 0.2803, 0.1066]], "relaxed_in": "r²SCAN", "starting_structure": "a calculated one from the Alexandria database"}, "ground_state": {"method": "r²SCAN", "program": "dft", "energy_above_hull_meV_per_atom": 14, "magnetic_order": "none"}, "notes_on_the_results": {"notes": ["Without the coupling, neither edge is a threefold level that lies clear of the other bands, so no split-off energy is given."]}, "run_times": {"this_property": ["r²SCAN+SOC single point with band energies (9 atoms, 48 k-points, with a search for the band edges over many further k-points): 68 s on 16 vCPUs (Intel Xeon)."]}}